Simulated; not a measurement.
{"formula": "ZnIn2O4", "space_group": "Fd-3m", "property": "large polarons", "method": {"name": "r²SCAN, by Fröhlich's model and Feynman's solution of it, from the band masses, the Born charges and the vibrations at Γ", "program": "dft", "known_error": "In our tests on six simple semiconductors and halides, the electrons' coupling lay within 20% of the value that follows from measurements in five (listed by Devreese, arXiv:cond-mat/0004497) and was half of it in CuCl (whose measured phonon we took from memory), and holes, edges of d or f bands and compounds of Pb, Bi or Po weren't tested."}, "notes": ["Spin–orbit coupling is left out. Where an edge is made of the levels of In, other than s levels, it can change that carrier's mass severalfold, and the other values change with the mass.", "Masses are in electron masses, at the polar phonons' energy from each band edge, and α is the Fröhlich coupling. The model leaves out short-range forces, which can trap a carrier whatever its α.", "The remaining notes are on the crystal's structure and ground state.", "The gap of an oxide of Zn, Cd, In or tetravalent Sn in r²SCAN is often half the real one."], "caution": "The crystal's structure or ground state is in some doubt; see the notes after the results.", "structure": {"origin_choice": 2, "cell": {"a": 8.925}, "sites": [["Zn", "8a", 0.125, 0.125, 0.125], ["In", "16d", 0.5, 0.5, 0.5], ["O", "32e", 0.256, 0.256, 0.256]], "relaxed_in": "r²SCAN", "starting_structure": "a calculated one from the Materials Project"}, "values": {"electron_frohlich_coupling": 0.954, "electron_polaron_binding_meV": 64, "electron_polaron_mass_m_e": 0.26, "hole_frohlich_coupling": null, "hole_polaron_binding_meV": null, "hole_polaron_mass_m_e": null, "mean_longitudinal_polar_phonon_meV": 67}, "ground_state": {"method": "r²SCAN", "program": "dft", "energy_above_hull_meV_per_atom": 33, "magnetic_order": "none"}, "notes_on_the_results": {"notes": ["ε∞ is 4.22 and ε₀ is 10.5, and 1/ε∞ − 1/ε₀, as a mean over directions, is 0.142. The longitudinal polar modes that screen most lie between 55 and 72 meV.", "Electrons, at Γ: the conductivity mass is 0.22, and α uses ⟨√m⟩² = 0.22. Summed over the polar modes, α is 0.95, and with a mean phonon of 67 meV the length √(ħ/2mω) is 16.2 Å. The polaron is bound by 64.5 meV, and its mass is 0.26.", "Holes, at L: the conductivity mass is 7.0, and α uses ⟨√m⟩² = 5.0, over 2 bands. Summed over the polar modes, α is 4.59, and with a mean phonon of 67 meV the length √(ħ/2mω) is 3.4 Å. The polaron is bound by 328 meV, and its mass is 27. The bands' mixing, which is left out, would make the polaron heavier. By direction and band, the masses run from about 0.64 to 19 or more, so one mass stands for them only roughly. So heavy a carrier, with so short a length, may really be a small polaron, which this model doesn't describe. None of these numbers for the holes counts as a value, since in r²SCAN another valley at Γ, or a flat stretch of the band, lies within 0.05 eV of their edge, and the model leaves that out.", "The remaining notes are on the crystal's structure and ground state.", "Learned potentials relaxed some other structures of this formula and put them higher, and DFT didn't calculate them, so one may still be lower."]}, "run_times": {"this_property": ["r²SCAN DFPT Γ-point phonons, permittivity and Born charges with their ground state (14 atoms, 5×5×5 k-mesh, further k-points of its own for the field's response): 2.7 min on 4 vCPUs (AMD EPYC).", "r²SCAN single point with band energies, 4 runs (14 atoms, 4×4×4 k-mesh): from 8 s (bands at 2 k-points) to 14 s (bands at 49 k-points) on 4 vCPUs (AMD EPYC), summing to 42 s.", "Together these used 13 vCPU-minutes."]}}